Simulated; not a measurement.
{"formula": "FeRh3", "space_group": "I4/mmm", "property": "magnetocrystalline anisotropy and orbital moments", "method": {"name": "r²SCAN with spin–orbit coupling, in the projected form, by second variation, summed by tetrahedra", "program": "dft", "known_error": "On 20 ferromagnetic metals in our tests, given their measured structures and orders, it had the measured easy direction for 16 and the anisotropy constant within a factor of two for 10, but another order can reverse its sign. r²SCAN has no unique form for spins that can tilt. On 60 random magnets with small cells, in the DFT code but with smearing, older PAW data and coarser k-meshes, the spin–orbit part in its multicollinear form, which we trust less, differed from the projected form's by a median of 21%, and had the other sign for 6. In the projected form, second variation came within 10% of self-consistent runs for 56 of the 58 of those that had both."}, "notes": ["These values belong to the calculated collinear order, which may well not be the real one, and another order would have others.", "The anisotropy is for 0 K, and includes the dipolar energy. We haven't tested the orbital moments against measurements.", "An element's sites are numbered as they come in the structure.", "The remaining notes are on the crystal's structure and ground state.", "r²SCAN puts the magnetic metals Cr, Fe and Co too low in energy beside many of their compounds, so one that has been made can seem unstable, most of all where that element is among its competing phases.", "r²SCAN can give a metal moments that are too large, or that the real one lacks, and can choose the wrong order."], "caution": "The crystal's structure or ground state is in some doubt; see the notes after the results.", "structure": {"cell": {"a": 3.784, "c": 7.518}, "sites": [["Fe", "2a", 0, 0, 0], ["Rh", "2b", 0, 0, 0.5], ["Rh", "4d", 0, 0.5, 0.25]], "relaxed_in": "r²SCAN", "starting_structure": "a calculated one from the Open Quantum Materials Database"}, "values": {"anisotropy_constant_MJ_per_m3": 0.088, "anisotropy_energy_meV_per_magnetic_atom": 0.03, "easy_axis": "a", "hard_axis": "[0 1 0.79]", "direction_is_clear_of_the_k_point_error": true, "orbital_moments_μB": {"spins along a": {"Fe": 0.061, "Rh1": 0.013, "Rh2": 0.009}, "spins along [0 1 −0.32]": {"Fe": 0.059, "Rh1": 0.016, "Rh2": 0.006}}}, "ground_state": {"method": "r²SCAN", "program": "dft", "energy_above_hull_meV_per_atom": 27, "magnetic_order": "antiferromagnetic"}, "notes_on_the_results": {"notes": ["In the calculated order, spins are opposed in 1/4 of the Fe–Fe pairs at 3.78 Å and in 1/4 at 4.61 Å. The real crystal's pattern can be another.", "Spin–orbit coupling is added to the collinear state by second variation. In r²SCAN the spin moments within atomic spheres are Fe ±3.33; Rh1 ±0.31 and 0.00; Rh2 ±0.29 and ±0.12 μB. The magnetic atoms are taken to be those of Fe.", "The easiest direction is a. Spins along [0 1 −0.32] cost 0.0297 meV per magnetic atom more, and along [0 1 0.79], the hardest, 0.2111. The barrier between the first two is K = 0.088 MJ/m³, to within about 0.034 from the k-points and how they are summed. The order has less symmetry than the crystal, and this is for the domain whose spins are reversed by the shortest step along [1 3 −1] and kept by that along [311].", "In meV per magnetic atom, the energy along [0 1 −0.32] less that along a is made of −0.059 from spin–orbit coupling in second variation with smearing, +0.000 from removing the smearing and +0.089 from the dipolar fields between the atoms (without a sample's shape). Half the change in each element's spin–orbit energy is Fe +0.011, Rh −0.067. That splits what two elements cause together equally between them, and would add up to the first part if second order were exact.", "Orbital moments are means over a site's atoms, projected on orthogonalised (Löwdin) atomic orbitals, in second variation, and positive where parallel to the atom's spin.", "The dipolar part is summed over the spin density of the run without spin–orbit coupling. It leaves out each atom's field on itself, taking an atom to be all the points that lie nearest to it.", "In its projected form, r²SCAN sees the spin density only along the direction that is being tested, so a tilt of the spins away from that direction has no exchange field.", "The finest k-mesh has 1,800 points. The directions' energies are summed on it by tetrahedra, which have no smearing but converge more slowly with the k-mesh. The density, the spin and orbital moments and the elements' shares have a Gaussian smearing of 0.1 eV. The PAW data and the cutoff, of 561 eV, are the defaults of the DFT code.", "The remaining notes are on the crystal's structure and ground state.", "Another structure of this formula, one from the Materials Project in space group P6_3/mmc, lies 6 meV per atom below the crystal.", "A non-collinear magnetic order, of which none was calculated, is likely to be lower."]}, "run_times": {"this_property": ["r²SCAN single point (16 atoms, 225 k-points, spin-polarised): 65 s on 8 vCPUs (Intel Xeon).", "NumPy and SciPy, dipolar sum over the spin density: 7 s on 8 vCPUs (Intel Xeon).", "r²SCAN single point with force-theorem magnetic anisotropy, continued from the converged state (16 atoms, 225 k-points, 1,800-point k-mesh for the non-self-consistent bands, spin-polarised): 16 min on 8 vCPUs (Intel Xeon).", "Together these used 2.3 vCPU-hours."]}}